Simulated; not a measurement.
{"formula": "YbMn2", "space_group": "Ama2", "property": "orbital make-up of the electronic states", "method": {"name": "r²SCAN, with Löwdin's projections of the states", "program": "our DFT code", "known_error": "In our tests on 61 crystals, our DFT code and VASP agreed within 0.05 eV on a centre and 1 point on a share nine times in ten, but another choice of orbitals often changes a share by 10 to 60% of itself, and typically moves a centre by 0.1 eV, or by 0.3 for an early metal's d and 0.7 for a metal's p."}, "notes": ["Our DFT code projects the states on free atoms' orbitals, made orthogonal by Löwdin's method, and our own script averages over energy, so counts and shares are approximate.", "A shell's centre is the mean energy of the middle 80% of its filled states, over all its element's atoms, and its marks are the means around their 10% and 90% points. Its count includes its share of the bonds, so a formally empty shell has one too.", "Energies are from the Fermi level, and states are counted down to −12 eV, or −17 for Yb 5d. A shell may have gaps between its marks, so its centre is a mean and needn't be a level. Weight in a distant band can pull a mark far out, and the centre too.", "Densities of states are of both spins, and are converged to about 5%, except beside narrow peaks and in dips. Those at the Fermi level are averaged over about 0.1 eV, so beside a steep edge they take in its tail.", "The rest of the states lies in shells that aren't named, such as most elements' outer s, or in no orbital, as between the atoms. Most metals' empty p shells aren't projected on, so their neighbours' counts and shares take in part of that weight.", "The d shell of Yb is wide enough to take in part of the neighbours' states, so its weight in the filled states and at the Fermi level can be too high.", "These states are calculated without spin–orbit coupling, which would split Yb 4f.", "The remaining notes are on the crystal's structure and ground state.", "r²SCAN binds trivalent Yb too weakly, by about 0.6 eV for each Yb atom beyond its usual error, and divalent YbCl₂ by 0.4, in our tests against measurement. It also puts Yb's filled 4f levels too high, which narrows the gap of a compound of divalent Yb or closes it.", "A non-collinear magnetic order, of which none was calculated, may be lower.", "r²SCAN can give a metal moments that are too large, or that the real one lacks, and can choose the wrong order.", "r²SCAN's large moments on Mn made several metals' volumes over 5% too large in our tests."], "caution": "The crystal's structure or ground state is in some doubt; see the notes after the results.", "values": {"filled_shells": {"Yb 5d": {"electrons_per_atom": 2.3, "centre_eV": -2.06, "lower_mark_eV": -4.6, "upper_mark_eV": -0.3}, "Yb 4f": {"electrons_per_atom": 13.7, "centre_eV": -0.43, "lower_mark_eV": -0.6, "upper_mark_eV": -0.3}, "Mn 3d": {"electrons_per_atom": 5.5, "centre_eV": -3.43, "lower_mark_eV": -4.1, "upper_mark_eV": -1.4}}, "states_at_the_fermi_level_per_eV_per_atom": 1.07, "mean_states_per_eV_per_atom_in_ranges_from_the_fermi_level": {"−1.5 to 0 eV": 3.72, "−0.3 to 0 eV": 2.21, "0 to 0.3 eV": 1.02, "0 to 1.5 eV": 1.3}, "shares_at_the_fermi_level_percent": {"Mn 3d": 32, "Yb 4f": 25, "Yb 5d": 25, "the rest": 18}, "states_at_the_fermi_level_per_eV_per_atom_of_its_element": {"Yb 5d": 0.8, "Yb 4f": 0.82, "Mn 3d": 0.51}}, "structure": {"cell": {"a": 9.012, "b": 9.665, "c": 5.557}, "sites": [["Yb", "8c", 0.0627, 0.1661, 0], ["Mn", "4a", 0, 0, 0.4752], ["Mn", "4b", 0.25, 0.1608, 0.5185], ["Mn", "4b", 0.25, 0.4098, 0.7458], ["Mn", "4b", 0.25, 0.4189, 0.2537]], "relaxed_in": "r²SCAN", "starting_structure": "a calculated one from the Materials Project"}, "ground_state": {"method": "r²SCAN", "program": "our DFT code", "energy_above_hull_meV_per_atom": 0, "magnetic_order": "antiferromagnetic"}, "notes_on_the_results": {"notes": ["Within 1.5 eV of the Fermi level the density of states, per eV and atom and averaged over about 0.1 eV, is highest (15.38) at −0.40 eV. It stays above half of that from −0.58 to −0.28 eV. Within 1.5 eV of the Fermi level it is lowest (0.48) at −1.25 eV.", "The remaining notes are on the crystal's structure and ground state.", "The crystal's relaxation began in space group P6_3/mmc with 12 atoms in the primitive cell, and didn't keep that symmetry.", "Spin–orbit coupling takes the ground state's density of states at the Fermi level from 1.07 to 1.67 per eV per atom. So large a change may come from a sharp peak, and is then unreliable."]}, "run_times": {"this_property": ["Our DFT code, r²SCAN single point with density of states (24 atoms, 112 k-points, 672-point k-mesh for the density of states, spin-polarised): 22 min on 16 vCPUs (AMD EPYC)."]}}